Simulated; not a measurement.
{"formula": "Zr4ZnAlN2", "space_group": "P-6m2", "property": "plasma frequency and Fermi velocity", "method": {"name": "r²SCAN", "program": "The DFT code and BoltzTraP2 26.3.1", "known_error": "In our tests on 28 metals, its plasma frequencies missed the measured ones by 13% in the median and were mostly too high, most of all in the magnets Fe and FeSn, at 1.7 and 2.6 times the measured."}, "notes": ["BoltzTraP2 interpolated the bands from 132 irreducible k-points. The sums over the Fermi surface are at 300 K, without spin–orbit coupling. The plasma frequency is Drude's, unscreened. All electrons are taken to have one mean free path λ, which isn't calculated. Correlations that make electrons heavier are left out."], "structure": {"cell": {"a": 3.265, "c": 14.139}, "sites": [["Zr", "2g", 0, 0, 0.3364], ["Zr", "2h", "1/3", "2/3", 0.1582], ["Zn", "1a", 0, 0, 0], ["Al", "1d", "1/3", "2/3", 0.5], ["N", "2i", "2/3", "1/3", 0.2452]], "relaxed_in": "r²SCAN", "starting_structure": "a calculated one from the Open Quantum Materials Database"}, "values": {"plasma_frequency_eV": 2.73, "rms_fermi_velocity_1e5_m_per_s": 3.67, "resistivity_times_mean_free_path_1e-16_ohm_m2": 25.7, "lowest_plasma_frequency_eV": 2.29, "highest_plasma_frequency_eV": 2.93, "resistivity_times_mean_free_path_along_best_axis_1e-16_ohm_m2": 23.8, "resistivity_times_mean_free_path_along_worst_axis_1e-16_ohm_m2": 30.5}, "ground_state": {"method": "r²SCAN", "program": "dft", "energy_above_hull_meV_per_atom": 87, "magnetic_order": "none"}, "notes_on_the_results": {"notes": ["The plasma frequency is 2.93 eV in the ab plane and 2.29 along c, with a root mean square of 2.73. On their own k-mesh, these sums have 0.35 states per eV and atom at the Fermi level.", "The resistivity times λ is 23.8 × 10⁻¹⁶ Ω m² in the ab plane and 30.5 along c, with a harmonic mean of 25.7."]}, "run_times": {"this_property": ["r²SCAN single point with band energies, 2 runs (8 atoms, 432 k-points): 17 s (bands at 72 k-points) and 23 s (bands at 132 k-points) on 4 vCPUs (AMD EPYC).", "r²SCAN single point with band energies (8 atoms, 432 k-points, bands at 320 k-points): 12 s on 16 vCPUs (AMD EPYC).", "BoltzTraP2, band interpolation and Boltzmann transport, 2 runs (8 atoms, 6 bands): 4 s (132 irreducible k-points) and 5 s (72 irreducible k-points) on 4 vCPUs (AMD EPYC).", "Together these used 6.5 vCPU-minutes."]}}